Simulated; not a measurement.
{"formula": "CrNiAs", "space_group": "P-62m", "property": "magnetic ground state among collinear orders", "method": {"name": "r²SCAN", "program": "dft", "known_error": "On metals of V to Ni other than oxides and halides in our tests, it told rightly whether a magnet has a net moment or is an antiferromagnet in 82 of 96, made strong magnets' net moments 14% too large on average, and gave moments to 13 of 22 that have no magnetic order."}, "notes": ["The moments are spins alone, and a site's is that within a sphere whose radius is about 0.4 of its atom's shortest bond.", "A label such as As1 counts that element's sites, in the structure's order.", "Moments that are too large can reverse the polarisation's sign, as they do in iron.", "In our tests r²SCAN made most magnetic metals' net moments too large, a few by over half. A weak moment can be several times too large, and even a large one may not be real.", "r²SCAN's large moments on Cr made several metals' volumes over 5% too large in our tests."], "caution": "Some of these results are doubtful; see the notes after them.", "values": {"magnetic_order": "ferromagnetic", "kind_of_order_is_decided_in_this_method": true, "net_moment_μB_per_formula_unit": 3.15, "magnetisation_T": 0.91, "site_moments_μB": {"Cr": 3.19, "Ni": -0.18, "As1": -0.12, "As2": -0.14}, "spin_polarisation_at_fermi_level_percent": -17, "list_of_orders": [{"order": "parallel spins", "energy_meV_per_magnetic_atom": 0}, {"order": "spins opposed in none of the Cr–Cr pairs at 3.26 Å, half at 3.64 Å and none at 4.37 Å", "energy_meV_per_magnetic_atom": 52}, {"order": "spins opposed in none of the Cr–Cr pairs at 3.26 Å, all at 3.64 Å and none at 4.37 Å", "energy_meV_per_magnetic_atom": 80}, {"order": "spins opposed in 1/3 of the Cr–Cr pairs at 3.26 Å, none at 3.64 Å and 2/3 at 4.37 Å", "energy_meV_per_magnetic_atom": 92}]}, "measured": ["The measured magnetic order is ferromagnetic, at 4.2 K, by magnetometry, on a polycrystal (Stadnik et al., Journal of Physics: Condensed Matter, 2008).", "The measured net moment is 1.11 μB per formula unit, at 4.2 K, from magnetisation, by an Arrott plot, on a polycrystal (Stadnik et al., Journal of Physics: Condensed Matter, 2008).", "A real order can be non-collinear, or repeat over a longer distance than any of the few arrangements that are calculated.", "A measured moment includes the orbital part, which a calculation without spin–orbit coupling leaves out.", "Measured: net moment 0.37 μB/atom (at 4.2 K, from magnetisation, by an Arrott plot, on a polycrystal).", "Measured: ordered moment 1.25 μB (powder, for Cr, neutron diffraction).", "Measured: ordered moment 0.15 μB (powder, for Ni, neutron diffraction).", "Measured: saturation moment per atom 0.3713 μB (powder, 4.2 K, SQUID magnetometry)."], "structure": {"cell": {"a": 6.203, "c": 3.639}, "sites": [["Cr", "3f", 0.4064, 0, 0], ["Ni", "3g", 0.746, 0, 0.5], ["As", "1a", 0, 0, 0], ["As", "2d", "1/3", "2/3", 0.5]], "relaxed_in": "r²SCAN", "starting_structure": "a measured one from the Crystallography Open Database"}, "ground_state": {"method": "r²SCAN", "program": "dft", "energy_above_hull_meV_per_atom": 0}, "notes_on_the_results": {"notes": ["By their coarse meshes of k-points, the list's energies can be several meV off.", "The polarisation is averaged over about 0.1 eV, and is negative since it favours the minority spin.", "This is the lowest state found from ten collinear starts. The list's distances and energies, per Cr, are from rougher runs with fewer k-points, on the structure relaxed from parallel spins. With the two compared states relaxed and with the full k-points, the best other state of short period lies 78 meV per Cr higher. An order that turns over less often, as with two layers up and two down, lies closer to parallel spins, at +52 meV per Cr in the rougher runs, but isn't counted as the best other state. The list leaves out further states, from +97 up."]}}